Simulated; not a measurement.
{"series": "Reduction of Sn(IV) with 3 × L, at a net charge of +1, to Sn(II), with no proton", "what_changes": "the ligand L", "about": "These values are gathered from the members' own records, and the series may have further members that aren't given here. A pair of members is compared in the methods that have both. The methods disagree on it if two put it in opposite orders, each by more than any stated margin, and it's otherwise too close to tell if one is within that margin. Signs are counted likewise. A percentage is null where the mean size is within the margin. Agreement between methods doesn't show that they're right.", "quantities": [{"quantity": "standard potential against the hydrogen electrode, in V, with 12 outer waters", "methods_and_checks": ["Single points in def2-TZVPD and SMD water, with any CCSD(T) in a local approximation (DLPNO) and near its basis limit, on B3LYP-D4's structures and vibrations of the lowest forms that a learned potential proposed, at 25 °C. Any CCSD(T) has ωB97M-V's outer waters. All methods share their arrangements, which scatter by about 6 kJ/mol a solute, so small differences between members may be chance. Against 76 potentials that were measured, or follow from measured constants, ωB97M-V's values with 12 outer waters were 0.20 V off on average (34% of their mean size), with a mean error of +0.12. The other methods' average misses were: PBE0-D3(BJ) 0.19, r²SCAN-D4 0.31, CCSD(T) 0.08 (on 12). Between like-charged cases that differ only in the ion or the ligand, the 104 changes were off by 35% of their measured mean size, and 96% of the 83 of 0.2 V or more had the right sign. Within one oxidation state, the 46 changes were off by 14% of their measured mean size, and 100% of the 35 of 0.2 V or more had the right sign. The check of ωB97M-V, whose marks were 0.3 V, 50% and 85%, was passed."], "members": [{"member": "chloride", "note": "[SnCl₃(H₂O)₃]⁺ + 2 e⁻ ⇌ [SnCl₃]⁻ + 3 H₂O.", "ωB97M-V": 0.04, "PBE0-D3(BJ)": 0.24, "r²SCAN-D4": 0.05, "CCSD(T)": 0.03}, {"member": "fluoride", "note": "[SnF₃(H₂O)₃]⁺ + 2 e⁻ ⇌ [SnF₃]⁻ + 3 H₂O.", "ωB97M-V": 0.04, "PBE0-D3(BJ)": 0.19, "r²SCAN-D4": 0.02, "CCSD(T)": -0.02}], "agreement": {"margin": 0.05, "all methods": {"on_each_member's_sign": {"agree": 0, "disagree": 0, "too_close_to_tell": 2}, "on_each_pair's_order": {"agree": 0, "disagree": 0, "too_close_to_tell": 1}}, "PBE0-D3(BJ) against ωB97M-V": {"on_each_member's_sign": {"agree": 0, "disagree": 0, "too_close_to_tell": 2}, "on_each_pair's_order": {"agree": 0, "disagree": 0, "too_close_to_tell": 1}, "mean_difference": 0.175, "mean_absolute_difference_as_percent_of_the_mean_size": null, "mean_absolute_difference_in_changes_between_members_as_percent_of_their_mean_size": null}, "r²SCAN-D4 against ωB97M-V": {"on_each_member's_sign": {"agree": 0, "disagree": 0, "too_close_to_tell": 2}, "on_each_pair's_order": {"agree": 0, "disagree": 0, "too_close_to_tell": 1}, "mean_difference": -0.005, "mean_absolute_difference_as_percent_of_the_mean_size": null, "mean_absolute_difference_in_changes_between_members_as_percent_of_their_mean_size": null}, "CCSD(T) against ωB97M-V": {"on_each_member's_sign": {"agree": 0, "disagree": 0, "too_close_to_tell": 2}, "on_each_pair's_order": {"agree": 0, "disagree": 0, "too_close_to_tell": 1}, "mean_difference": -0.035, "mean_absolute_difference_as_percent_of_the_mean_size": null, "mean_absolute_difference_in_changes_between_members_as_percent_of_their_mean_size": null}}}, {"quantity": "standard potential against the hydrogen electrode, in V, with no outer waters", "methods_and_checks": ["Single points in def2-TZVPD and SMD water, with any CCSD(T) in a local approximation (DLPNO) and near its basis limit, on B3LYP-D4's structures and vibrations of the lowest forms that a learned potential proposed, at 25 °C. Each species' form was chosen by ωB97M-V, allowing for outer waters, and so needn't be its lowest without them, or in another method. Against 76 potentials that were measured, or follow from measured constants, ωB97M-V's values with no outer waters were 0.47 V off on average (83% of their mean size), with a mean error of +0.43. The other methods' average misses were: PBE0-D3(BJ) 0.36, r²SCAN-D4 0.27, LC-ωPBE-D3(BJ) 0.44, CCSD(T) 0.29 (on 12). Between like-charged cases that differ only in the ion or the ligand, the 104 changes were off by 29% of their measured mean size, and 99% of the 83 of 0.2 V or more had the right sign. Within one oxidation state, the 46 changes were off by 18% of their measured mean size, and 100% of the 35 of 0.2 V or more had the right sign. The check of ωB97M-V, whose marks were 0.3 V, 50% and 85%, was missed."], "members": [{"member": "chloride", "note": "[SnCl₃(H₂O)₃]⁺ + 2 e⁻ ⇌ [SnCl₃]⁻ + 3 H₂O.", "ωB97M-V": 0.72, "PBE0-D3(BJ)": 0.65, "r²SCAN-D4": 0.56, "LC-ωPBE-D3(BJ)": 0.47, "CCSD(T)": 0.61}, {"member": "fluoride", "note": "[SnF₃(H₂O)₃]⁺ + 2 e⁻ ⇌ [SnF₃]⁻ + 3 H₂O.", "ωB97M-V": 0.58, "PBE0-D3(BJ)": 0.5, "r²SCAN-D4": 0.38, "LC-ωPBE-D3(BJ)": 0.36, "CCSD(T)": 0.42}], "agreement": {"margin": 0.05, "all methods": {"on_each_member's_sign": {"agree": 2, "disagree": 0}, "on_each_pair's_order": {"agree": 1, "disagree": 0}}, "PBE0-D3(BJ) against ωB97M-V": {"on_each_member's_sign": {"agree": 2, "disagree": 0}, "on_each_pair's_order": {"agree": 1, "disagree": 0}, "mean_difference": -0.075, "mean_absolute_difference_as_percent_of_the_mean_size": 11.5, "mean_absolute_difference_in_changes_between_members_as_percent_of_their_mean_size": 7.1}, "r²SCAN-D4 against ωB97M-V": {"on_each_member's_sign": {"agree": 2, "disagree": 0}, "on_each_pair's_order": {"agree": 1, "disagree": 0}, "mean_difference": -0.18, "mean_absolute_difference_as_percent_of_the_mean_size": 27.7, "mean_absolute_difference_in_changes_between_members_as_percent_of_their_mean_size": 28.6}, "LC-ωPBE-D3(BJ) against ωB97M-V": {"on_each_member's_sign": {"agree": 2, "disagree": 0}, "on_each_pair's_order": {"agree": 1, "disagree": 0}, "mean_difference": -0.235, "mean_absolute_difference_as_percent_of_the_mean_size": 36.2, "mean_absolute_difference_in_changes_between_members_as_percent_of_their_mean_size": 21.4}, "CCSD(T) against ωB97M-V": {"on_each_member's_sign": {"agree": 2, "disagree": 0}, "on_each_pair's_order": {"agree": 1, "disagree": 0}, "mean_difference": -0.135, "mean_absolute_difference_as_percent_of_the_mean_size": 20.8, "mean_absolute_difference_in_changes_between_members_as_percent_of_their_mean_size": 35.7}}}]}